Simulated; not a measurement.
{"material": "amorphous SiO₂/largely crystalline HfO₂ with an oxide layer of 75% Sc and 25% Ge", "family": "dipole layers between amorphous silica and largely crystalline hafnia", "design": {"dopant": "Ge", "codopant": "Sc", "share": 75}, "added_cations_1e14_per_cm2": {"Ge": 1.81, "Sc": 5.44}, "method": "Learned potentials made this structure. NEP89 quenched the two films, and PET-MAD relaxed them, and then, with every mass set to 25 u, melted the middle of the stack at 5000 K, held it at 3200 K for 4.5 ps, cooled it to 1400 K in 9 ps and then to 100 K, and relaxed it. r²SCAN at 500 eV (PAW, Γ point, dipole correction) then relaxed it for up to 12 steps, towards 0.12 eV/Å. Atoms tagged 0 stayed where the potentials put them, and those tagged 2 moved as one body. The undoped stacks' and crystalline oxides' values were calculated beforehand in the DFT code, with the same PAW files. A threshold shift is the vacuum step of a blank, which is the same stack with a layer of HfO₂, less this stack's.", "check_against_measurements": "This method missed its check: for six elements, differences between mean shifts were 0.32 V off, where 0.25 was allowed and predicting no change gives 0.44. That supports a large change's direction, and not its size. The other quantities are unchecked. No measured shift was compared for Ge. Measured with Sc alone, in other stacks: −0.05 V for a whole film of its oxide, with fixed charge taken out (Adachi et al., ECS Transactions 11(4), 157, 2007).", "limits": "There is no silicon channel, gate metal or fixed charge, and the layer was put at the interface by hand. The potentials have no explicit long-range electrostatics. PET-MAD's energies favour large dipoles more than r²SCAN's do, so it probably exaggerates differences between layers. The slab's free faces can set its gap. The melt's height is fixed by an assumed volume for each oxide, which the added thickness mostly repeats.", "note": "This is one small glass. Its step scatters from glass to glass by 0.6 to 1.2 V, depending on the layer, so only the mean of many is a prediction. A state's shares are as the DFT code divides it among the atoms, and another division would give other shares.", "zero_of_the_shifts": "The blank only adds HfO₂ to HfO₂, which should shift nothing, yet its vacuum step lies 0.26 ± 0.05 V from that of the stack with no layer, for an unknown cause. So the zero of these shifts is unsure by about that much, and those from the blank were mostly more negative than the measured ones. This layer's mean shift is negative from the blank and positive from the stack with no layer, so the calculation doesn't show which way it moves a threshold.", "threshold_shift_of_all_cells_V": {"mean": -0.05, "standard_error": 0.074, "cells": 128, "mean_from_the_stack_with_no_layer": 0.215}, "r2SCAN": {"vacuum_step_hafnia_less_silica_eV": -1.793, "slab_gap_eV": 3.81, "highest_filled_state_shares": {"O": 0.95, "Si": 0.05, "Hf": 0.0, "Sc": 0.0, "Ge": 0.0}, "lowest_empty_state_shares": {"O": 0.49, "Si": 0.0, "Hf": 0.18, "Sc": 0.08, "Ge": 0.25}, "threshold_shift_V": 0.842, "largest_force_left_eV_per_angstrom": 0.104, "dopants": {"Ge": {"effective_coordination_number": 3.94, "oxygen_bond_angstrom": 1.766, "share_of_its_oxygens_on_Si": 0.0, "share_of_its_oxygens_on_Hf": 1.0}, "Sc": {"effective_coordination_number": 4.5, "oxygen_bond_angstrom": 2.073, "share_of_its_oxygens_on_Si": 0.36, "share_of_its_oxygens_on_Hf": 0.68}}, "Si_O_Si_bridges": 43, "oxygens_on_one_Si": 10, "O_O_bonds": 0}, "structure_from_the_learned_potentials": {"cell_angstrom": [10.5, 10.5, 29.0], "elements": "O O O O Si O O Si O O O Si O O Si O O Si O O O O O O O O O O Si O Si O Si O O Si O Si O O O O Si O Si O O Si O O Si Si Si O O Si O O O O O Si Si O Si Si O Si Si Si O O O O O O O O O O Hf Hf Hf Hf Hf O Hf O O Hf Hf O O O O O O O O Hf O O O Hf Hf O Hf O O Hf Hf O Hf O O Hf O O O O O O Hf O O Hf Hf Hf O O Hf Hf Hf O Hf O O O O O O O O O O Sc O Sc Sc Sc O O O O O O Ge Sc O Sc O Ge O O O", "tags": "010000101011000010001100101101100111011101101010101010001111111000110110212121212221211122121222221122121221111222212111122112112111222211111221111111111111111111111", "positions_angstrom": [[1.927, 1.31, 7.741], [9.21, 2.638, 13.266], [3.949, 4.829, 5.969], [0.362, 1.265, 5.62], [1.901, 1.433, 6.108], [4.692, 8.739, 5.485], [2.537, 9.756, 13.902], [2.369, 4.428, 6.099], [0.012, 10.415, 14.369], [0.579, 6.617, 7.543], [1.019, 6.344, 11.772], [5.782, 5.223, 11.82], [9.398, 4.539, 7.32], [5.057, 4.369, 8.17], [8.849, 8.543, 6.165], [2.846, 0.21, 5.593], [0.72, 9.068, 12.119], [0.757, 1.27, 8.857], [10.086, 7.746, 5.444], [2.122, 8.178, 5.964], [9.762, 1.442, 10.899], [9.397, 5.03, 12.348], [7.41, 8.107, 5.532], [7.438, 3.297, 8.546], [5.133, 2.514, 9.826], [5.612, 6.641, 6.779], [4.955, 7.909, 9.636], [2.617, 7.943, 10.646], [5.364, 5.053, 6.739], [0.939, 3.656, 11.818], [5.309, 2.34, 13.415], [6.166, 9.104, 7.603], [8.04, 3.655, 7.069], [5.132, 1.336, 12.142], [0.033, 4.953, 9.686], [9.774, 8.956, 9.076], [9.86, 1.13, 8.052], [1.164, 10.171, 13.222], [4.029, 10.452, 17.953], [1.455, 2.046, 10.046], [2.357, 2.89, 5.546], [8.623, 9.661, 9.988], [9.527, 4.153, 13.758], [6.804, 4.389, 6.258], [0.636, 2.099, 11.453], [1.598, 4.3, 7.555], [4.612, 8.453, 12.3], [5.981, 8.136, 6.296], [7.218, 1.228, 10.571], [1.528, 5.65, 5.345], [5.618, 1.188, 10.594], [9.491, 1.085, 6.465], [6.042, 3.706, 9.257], [8.904, 10.156, 6.014], [3.611, 9.394, 7.791], [0.962, 7.053, 6.026], [1.348, 1.221, 12.619], [10.434, 7.751, 9.957], [8.345, 10.465, 12.585], [0.574, 10.018, 9.117], [6.455, 4.673, 10.472], [8.501, 0.383, 11.056], [4.161, 7.579, 11.017], [8.875, 8.168, 7.739], [4.966, 9.235, 8.682], [0.256, 5.11, 8.058], [4.394, 5.989, 11.41], [0.172, 5.043, 11.329], [3.306, 9.262, 6.192], [1.078, 7.833, 11.107], [5.058, 10.447, 9.749], [8.444, 2.309, 6.245], [2.454, 6.6, 23.593], [2.528, 0.208, 20.101], [2.45, 1.351, 23.596], [5.324, 6.993, 14.903], [5.952, 9.041, 23.652], [9.305, 2.532, 19.0], [4.199, 1.391, 21.642], [2.577, 7.09, 17.83], [9.453, 5.229, 22.122], [4.202, 2.644, 23.226], [0.703, 7.893, 23.224], [4.254, 6.122, 16.346], [7.701, 7.894, 23.223], [1.63, 9.266, 16.611], [0.731, 6.077, 18.921], [9.265, 0.061, 19.876], [7.701, 1.393, 21.641], [0.702, 2.643, 23.224], [0.637, 1.967, 19.617], [2.453, 9.041, 23.655], [6.742, 6.142, 12.683], [0.704, 4.115, 21.836], [0.698, 1.392, 21.64], [2.453, 3.792, 23.653], [9.451, 6.598, 23.594], [7.7, 6.643, 21.639], [2.892, 4.604, 15.812], [2.37, 9.387, 18.601], [5.95, 6.6, 23.594], [9.452, 3.789, 23.647], [0.205, 6.601, 16.912], [2.455, 10.479, 22.127], [0.356, 0.526, 16.279], [5.952, 1.351, 23.596], [5.952, 5.23, 22.123], [0.466, 8.303, 19.092], [9.523, 5.667, 19.921], [7.73, 6.376, 19.458], [4.235, 1.412, 19.47], [7.702, 9.366, 21.836], [5.952, 10.48, 22.126], [9.453, 9.038, 23.647], [5.953, 3.791, 23.65], [7.517, 1.384, 19.14], [4.2, 6.641, 21.637], [4.043, 4.892, 18.139], [2.551, 2.677, 19.404], [7.249, 2.618, 17.38], [5.934, 5.484, 19.932], [4.202, 4.114, 21.836], [4.202, 7.892, 23.224], [5.136, 9.917, 15.335], [3.918, 8.461, 19.516], [7.703, 2.644, 23.224], [4.188, 8.664, 14.206], [5.966, 4.036, 18.06], [4.202, 9.364, 21.837], [2.354, 5.611, 20.006], [2.604, 3.445, 17.438], [4.11, 6.506, 19.492], [9.454, 10.479, 22.124], [0.706, 9.366, 21.837], [2.453, 5.229, 22.124], [7.702, 4.116, 21.835], [5.909, 0.062, 19.984], [6.759, 0.205, 17.623], [5.972, 2.637, 19.634], [7.967, 8.258, 18.899], [0.99, 0.634, 18.25], [9.453, 1.347, 23.596], [0.701, 6.64, 21.639], [0.745, 4.138, 18.131], [7.768, 5.086, 17.959], [5.655, 9.2, 18.391], [5.387, 7.156, 17.867], [8.506, 1.126, 14.148], [5.523, 1.114, 16.194], [2.161, 3.243, 14.449], [1.785, 2.126, 16.106], [6.516, 1.821, 14.423], [8.468, 4.608, 14.945], [5.678, 4.692, 16.112], [5.582, 3.942, 12.94], [0.483, 4.224, 14.433], [9.474, 9.216, 18.714], [6.675, 5.432, 14.48], [2.809, 7.268, 15.178], [9.028, 3.556, 17.041], [4.47, 2.434, 17.54], [1.544, 7.531, 16.36], [9.436, 1.886, 15.993], [3.992, 2.331, 14.319], [9.456, 9.8, 17.104]]}, "structure_after_r2SCAN": {"cell_angstrom": [10.5, 10.5, 29.0], "elements": "O O O O Si O O Si O O O Si O O Si O O Si O O O O O O O O O O Si O Si O Si O O Si O Si O O O O Si O Si O O Si O O Si Si Si O O Si O O O O O Si Si O Si Si O Si Si Si O O O O O O O O O O Hf Hf Hf Hf Hf O Hf O O Hf Hf O O O O O O O O Hf O O O Hf Hf O Hf O O Hf Hf O Hf O O Hf O O O O O O Hf O O Hf Hf Hf O O Hf Hf Hf O Hf O O O O O O O O O O Sc O Sc Sc Sc O O O O O O Ge Sc O Sc O Ge O O O", "tags": "010000101011000010001100101101100111011101101010101010001111111000110110212121212221211122121222221122121221111222212111122112112111222211111221111111111111111111111", "positions_angstrom": [[1.927, 1.31, 7.741], [8.766, 2.617, 13.136], [3.949, 4.829, 5.969], [0.362, 1.265, 5.62], [1.901, 1.433, 6.108], [4.692, 8.739, 5.485], [2.269, 9.774, 13.936], [2.369, 4.428, 6.099], [-0.311, 10.388, 14.225], [0.579, 6.617, 7.543], [0.826, 6.362, 11.817], [5.621, 5.186, 11.795], [9.398, 4.539, 7.32], [5.057, 4.369, 8.17], [8.849, 8.543, 6.165], [2.846, 0.21, 5.593], [0.6, 9.091, 12.044], [0.757, 1.27, 8.857], [10.086, 7.746, 5.444], [2.122, 8.178, 5.964], [9.649, 1.413, 10.904], [9.184, 5.003, 12.274], [7.41, 8.107, 5.532], [7.438, 3.297, 8.546], [5.049, 2.488, 9.707], [5.612, 6.641, 6.779], [4.887, 7.908, 9.637], [2.472, 7.856, 10.569], [5.364, 5.053, 6.739], [0.772, 3.65, 11.861], [5.004, 2.345, 13.35], [6.166, 9.104, 7.603], [8.04, 3.655, 7.069], [4.906, 1.378, 12.049], [0.008, 4.946, 9.689], [9.716, 8.983, 9.056], [9.86, 1.13, 8.052], [0.933, 10.177, 13.192], [3.42, 10.347, 17.821], [1.374, 2.067, 10.073], [2.357, 2.89, 5.546], [8.523, 9.724, 9.874], [9.156, 4.092, 13.675], [6.804, 4.389, 6.258], [0.494, 2.103, 11.432], [1.598, 4.3, 7.555], [4.371, 8.424, 12.285], [5.981, 8.136, 6.296], [7.11, 1.31, 10.566], [1.528, 5.65, 5.345], [5.511, 1.214, 10.553], [9.491, 1.085, 6.465], [6.022, 3.675, 9.241], [8.904, 10.156, 6.014], [3.611, 9.394, 7.791], [0.962, 7.053, 6.026], [1.16, 1.26, 12.656], [10.3, 7.75, 9.942], [8.105, 10.361, 12.472], [0.546, 10.019, 9.147], [6.375, 4.588, 10.517], [8.356, 0.384, 10.991], [4.021, 7.554, 10.964], [8.875, 8.168, 7.739], [4.966, 9.235, 8.682], [0.256, 5.11, 8.058], [4.265, 5.964, 11.328], [0.015, 5.048, 11.337], [3.306, 9.262, 6.192], [0.946, 7.817, 11.077], [5.043, 10.422, 9.752], [8.444, 2.309, 6.245], [1.841, 6.49, 23.44], [1.932, 0.097, 19.962], [1.837, 1.241, 23.443], [4.887, 6.902, 14.837], [5.339, 8.93, 23.499], [8.725, 2.429, 18.894], [3.586, 1.28, 21.489], [2.013, 6.955, 17.689], [8.84, 5.119, 21.969], [3.589, 2.534, 23.073], [0.09, 7.782, 23.071], [3.743, 5.975, 16.192], [7.088, 7.783, 23.07], [1.094, 9.147, 16.485], [0.141, 5.96, 18.743], [8.65, -0.083, 19.721], [7.088, 1.283, 21.488], [0.09, 2.532, 23.072], [0.083, 1.903, 19.477], [1.84, 8.931, 23.502], [6.544, 6.1, 12.705], [0.091, 4.004, 21.683], [0.085, 1.282, 21.487], [1.84, 3.682, 23.5], [8.838, 6.487, 23.441], [7.086, 6.533, 21.486], [2.422, 4.466, 15.649], [1.792, 9.267, 18.477], [5.338, 6.49, 23.441], [8.84, 3.678, 23.494], [-0.312, 6.48, 16.725], [1.842, 10.369, 21.974], [-0.123, 0.43, 16.165], [5.339, 1.241, 23.443], [5.339, 5.119, 21.97], [-0.128, 8.187, 18.932], [8.932, 5.574, 19.769], [7.135, 6.273, 19.298], [3.659, 1.292, 19.321], [7.089, 9.256, 21.683], [5.339, 10.37, 21.973], [8.84, 8.927, 23.494], [5.34, 3.681, 23.498], [6.952, 1.275, 19.06], [3.587, 6.531, 21.484], [3.489, 4.777, 17.99], [2.0, 2.575, 19.245], [6.689, 2.498, 17.246], [5.348, 5.371, 19.787], [3.589, 4.004, 21.684], [3.589, 7.781, 23.071], [4.798, 9.793, 15.37], [3.341, 8.341, 19.364], [7.09, 2.534, 23.072], [3.862, 8.598, 14.173], [5.41, 3.914, 17.942], [3.589, 9.254, 21.684], [1.749, 5.504, 19.846], [2.068, 3.332, 17.27], [3.519, 6.391, 19.341], [8.841, 10.369, 21.971], [0.093, 9.255, 21.684], [1.84, 5.119, 21.971], [7.089, 4.006, 21.682], [5.292, -0.067, 19.845], [6.238, 0.112, 17.557], [5.387, 2.527, 19.517], [7.403, 8.127, 18.702], [0.416, 0.55, 18.132], [8.84, 1.237, 23.444], [0.088, 6.53, 21.486], [0.172, 3.988, 17.984], [7.216, 4.966, 17.823], [5.054, 9.107, 18.174], [4.834, 7.035, 17.739], [8.134, 1.062, 14.01], [5.122, 1.1, 16.075], [1.748, 3.075, 14.266], [1.338, 1.978, 15.948], [6.175, 1.754, 14.352], [8.09, 4.53, 14.872], [5.189, 4.573, 15.986], [5.306, 3.938, 12.915], [0.083, 4.083, 14.399], [8.889, 9.107, 18.522], [6.322, 5.434, 14.5], [2.361, 7.206, 15.053], [8.485, 3.433, 16.925], [3.934, 2.322, 17.405], [1.04, 7.414, 16.197], [8.954, 1.783, 15.869], [3.678, 2.29, 14.238], [8.927, 9.698, 16.915]]}, "run_times": ["melt and quench of 2 cells with the learned potential PET-MAD, 64 runs (165 atoms): 1,991 to 5,880 s each on 4 vCPUs (AMD EPYC, Intel Xeon).", "r²SCAN relaxation, 128 runs (165 atoms): 129 to 1,307 s each on 16 vCPUs (AMD EPYC, Intel Xeon).", "HSE06 single point, 4 runs (165 atoms): 437 to 1,139 s each on 16 vCPUs (AMD EPYC, Intel Xeon)."]}